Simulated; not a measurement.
{"formula": "MgMn2O4", "space_group": "Cm", "property": "orbital make-up of the electronic states", "method": {"name": "r²SCAN+U (U = 1.7 eV on Mn), with Löwdin's projections of the states", "program": "our DFT code", "known_error": "In our tests on eleven compounds of Cr to Ni, VASP's U, which acts on other orbitals than our DFT code's, gave the d states 1 to 9 points more of the valence edge, in one made the lowest empty state another band's, and moved the d states' centre up by up to 0.4 eV and the anion's p down by up to 0.6 in the five where those were compared, while another choice of orbitals often changes a share by 10 to 60% of itself."}, "notes": ["Our DFT code projects the states on free atoms' orbitals, made orthogonal by Löwdin's method, and our own script averages over energy, so counts and shares are approximate.", "A shell's centre is the mean energy of the middle 80% of its filled states, over all its element's atoms, and its marks are the means around their 10% and 90% points. Its count includes its share of the bonds, so a formally empty shell has one too.", "What a shell has below the lowest energy that is counted, as in the 2s bands of N, O and F, is left out, so its count can be short.", "Energies are from the valence-band top, and states are counted down to −12 eV. A shell may have gaps between its marks, so its centre is a mean and needn't be a level. Weight in a distant band can pull a mark far out, and the centre too.", "The U lowers the filled states of the shell that it acts on and raises the empty ones, so these figures depend on its size.", "The shares of the highest filled and the lowest empty state are means over any states that are degenerate with them. Those within 0.3 eV can differ, since a flatter band nearby can outweigh that state.", "The rest of the states lies in shells that aren't named, such as most elements' outer s, or in no orbital, as between the atoms. Most metals' empty p shells aren't projected on, so their neighbours' counts and shares take in part of that weight.", "The remaining notes are on the crystal's structure and ground state.", "In our tests on oxides, the gap in r²SCAN with a U missed measured ones by 0.5 eV on average, and was about as often too wide as too narrow.", "r²SCAN+U can choose the wrong magnetic order, or give one to a crystal that really has none."], "caution": "The crystal's structure or ground state is in some doubt; see the notes after the results.", "values": {"filled_shells": {"Mn 3d": {"electrons_per_atom": 4.9, "centre_eV": -4.04, "lower_mark_eV": -6.5, "upper_mark_eV": -1.3}, "O 2p": {"electrons_per_atom": 5.2, "centre_eV": -4.08, "lower_mark_eV": -6.2, "upper_mark_eV": -2.0}}, "shares_within_0.3_eV_of_the_valence_band_top_percent": {"O 2p": 54, "Mn 3d": 42, "the rest": 4}, "shares_within_0.3_eV_of_the_conduction_band_bottom_percent": {"Mn 3d": 52, "O 2p": 38, "the rest": 10}, "shares_of_the_highest_filled_state_percent": {"O 2p": 60, "Mn 3d": 38, "the rest": 2}, "shares_of_the_lowest_empty_state_percent": {"Mn 3d": 53, "O 2p": 33, "the rest": 13}}, "structure": {"cell": {"a": 10.19, "b": 6.014, "c": 6.002, "beta": 125.16}, "sites": [["Mg", "2a", 0, 0, 0], ["Mg", "2a", 0.3756, 0, 0.6034], ["Mn", "2a", -0.0001, 0, 0.5021], ["Mn", "2a", 0.6223, 0, 0.3965], ["Mn", "4b", 0.2491, 0.2497, 0.0013], ["O", "2a", 0.2278, 0, 0.714], ["O", "2a", 0.2447, 0, 0.2005], ["O", "2a", 0.7564, 0, 0.8075], ["O", "2a", 0.773, 0, 0.2867], ["O", "4b", 0.0136, 0.2249, 0.7494], ["O", "4b", 0.4838, 0.2796, 0.2508]], "relaxed_in": "r²SCAN+U (U = 1.7 eV on Mn)", "starting_structure": "a calculated one from the Alexandria database"}, "ground_state": {"method": "r²SCAN+U", "program": "our DFT code", "energy_above_hull_meV_per_atom": 18, "magnetic_order": "antiferromagnetic"}, "notes_on_the_results": {"notes": ["The remaining notes are on the crystal's structure and ground state.", "The crystal lies 18 meV per atom above another structure of this formula, a measured one (COD 1528844) in space group I4_1/amd.", "The electrons with a U may settle in several states, and this is the lowest that a search found in this cell."]}, "run_times": {"this_property": ["Our DFT code, r²SCAN+U single point with density of states (28 atoms, 108 k-points, 726-point k-mesh for the density of states, spin-polarised): 4.9 min on 16 vCPUs (AMD EPYC)."]}}